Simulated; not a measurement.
{"formula": "Mg2IBr3", "space_group": "P-3m1", "property": "relaxed structure and formation energy", "method": {"name": "r²SCAN+rVV10", "program": "dft", "known_error": "On layered crystals in our tests, it missed measured formation enthalpies by 0.08 eV per atom and volumes by 1.9% on average. Its competing phases and elements may have used any of our builds. Put on one zero, their energies agreed within 0.13 meV per atom in nine of ten, but about one magnetic run in fifty ended in another state."}, "notes": ["A learned potential took the relaxation's first steps, and DFT finished it. No distortion of lower symmetry was looked for, except any that an order of spins or orbitals brings, so the crystal may be unstable against one.", "The values with spin–orbit coupling rest on a further run, with no atom moved. All the others leave it out.", "The hull is built from a list of measured and predicted phases of these elements, in the same method. Most of those were relaxed by a learned potential and then loosely by DFT, which in a few left the potential's cell as it was.", "A label such as Mg1 counts that element's sites, in the structure's order.", "The formation energy is relative to hcp Mg, solid I₂ and solid Br₂.", "Our list of phases has no other structure of this formula, so none was compared.", "The gap of a halide in r²SCAN+rVV10 is typically 25 to 35% too narrow, by our tests.", "With spin–orbit coupling a gap in r²SCAN+rVV10 is usually too narrow, so it needn't be nearer the real one than the gap without."], "structure": {"cell": {"a": 7.815, "c": 6.526}, "sites": [["Mg", "1a", 0, 0, 0], ["Mg", "3e", 0.5, 0, 0], ["I", "2d", "1/3", "2/3", 0.2723], ["Br", "6i", 0.1668, 0.8332, 0.7756]], "relaxed_in": "r²SCAN+rVV10", "before_relaxation": {"source": "a calculated one from the Alexandria database", "space_group": "P-3m1", "cell": {"a": 7.916, "c": 7.418}, "sites": [["Mg", "1a", 0, 0, 0], ["Mg", "3e", 0.5, 0, 0], ["I", "2d", "1/3", "2/3", 0.2431], ["Br", "6i", 0.1674, 0.8326, 0.802]]}}, "values": {"formation_energy_eV_per_atom": -1.578, "energy_above_hull_meV_per_atom": 10, "cohesive_energy_eV_per_atom": 3.17, "band_gap_eV": 4.88, "gap_is_direct": true, "least_direct_gap_eV": 4.88, "density_g_per_cm3": 3.99, "volume_Å3_per_atom": 28.77, "magnetic_order": "none", "formation_energy_with_spin_orbit_eV_per_atom": -1.57, "band_gap_with_spin_orbit_eV": 4.63, "least_direct_gap_with_spin_orbit_eV": 4.63, "dimensions_of_bonding": 2, "is_polar": false, "nearest_neighbours_Å": {"Mg–Br": 2.69, "Mg–I": 2.87}, "neighbours": {"Mg1": "6 Br at 2.69 Å [MgBr₆ octahedron, angles 87 to 93°]", "Mg2": "4 Br at 2.69 Å and 2 I at 2.87 Å [MgBr₄I₂ octahedron, angles 87 to 93°]", "I": "3 Mg at 2.87 Å", "Br": "3 Mg at 2.69 Å"}, "shortest_distances_of_other_pairs_Å": {"Mg–Mg": 3.91}, "lowest_mixture_of_other_formulas": [{"formula": "MgBr2", "space_group": "P-3m1", "share_of_atoms": 0.75, "formation_energy_eV_per_atom": -1.71, "structure_is_from": "the Materials Project"}, {"formula": "MgI2", "space_group": "P-3m1", "share_of_atoms": 0.25, "formation_energy_eV_per_atom": -1.223, "structure_is_from": "the Materials Project"}], "energy_above_that_mixture_meV_per_atom": 10}, "notes_on_the_results": {"notes": ["Through its 6 Br, Mg1 shares edges with 6 Mg. Through its 2 I and 4 Br, Mg2 shares edges with 6 Mg.", "The strongest bonds, judged by their lengths, form layers, and the shortest contact between those is I–Br at 3.98 Å.", "No moments survive from a start with parallel spins.", "The band gap is direct, at Γ. The valence bands are as high at a point near k = (0.13, 0.02, 0.07), to within 0.01 eV. Here k is in the reciprocal axes of the conventional cell."]}, "run_times": {"relaxation_and_ground_state": ["The learned potential PET-MAD, first guess at the structure, which DFT may not use (12 atoms): 13 s on 4 vCPUs (Intel Xeon).", "r²SCAN+rVV10 single point, 2 runs (12 atoms): 8 s (3×3×3 k-mesh) and 24 s (36 k-points, spin-polarised) on 4 vCPUs (Intel Xeon).", "r²SCAN+rVV10 relaxation (12 atoms, 36 k-points, 7 steps): 35 s on 4 vCPUs (Intel Xeon).", "r²SCAN+rVV10 relaxation (12 atoms, 150 k-points, 2 steps): 7 s on 16 vCPUs (Intel Xeon).", "r²SCAN+rVV10 single point with band energies (12 atoms, 36 k-points, bands at 52 k-points): 5 s on 16 vCPUs (AMD EPYC).", "r²SCAN+rVV10 single point with band energies, 3 runs (12 atoms, 36 k-points): from 10 s (bands at 3 k-points) to 21 s (bands at 21 k-points) on 4 vCPUs (Intel Xeon), summing to 50 s.", "r²SCAN+rVV10+SOC single point with band energies, 2 runs (12 atoms, 3×3×3 k-mesh): 5 s (with a search for the band edges over many further k-points) and 9 s (bands at 10 k-points) on 16 vCPUs (AMD EPYC).", "Together these used 16 vCPU-minutes."]}}